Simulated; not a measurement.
{"series": "Knocking Hf, kicked with all its shared ligands, off a rearranged form of bare monoclinic HfO₂(001), along the normal, after a modification (O replaced by 2 F)", "what_changes": "the coverage, and with it the site", "about": "These values are gathered from the members' own records, and the series may have further members that aren't given here. A pair of members is compared in the methods that have both. The methods disagree on it if two put it in opposite orders, each by more than any stated margin, and it's otherwise too close to tell if one is within that margin. Signs are counted likewise. A percentage is null where the mean size is within the margin. Agreement between methods doesn't show that they're right.", "quantities": [{"quantity": "the least kick that takes it off, in eV", "methods_and_checks": ["Molecular dynamics in r²SCAN in VASP, on few k-points, with each threshold found to within 3%. Where surfaces are compared, each has one site, chosen for its few bonds to the host, and beside a foreign atom if any is. It needn't be the easiest site. A group's atoms all get the same velocity, and the threshold for a recoil of just one of them could be quite different. A sample was searched again in other functionals. Three thresholds in r²SCAN were checked against electron-beam damage. A threshold's largest part is the energy to free an atom, which was checked by 24 elements' cohesive energies, without zero-point or spin–orbit terms. In r²SCAN those are a mean of 0.36 eV (6%) off, and the differences between elements 0.51 eV (25%), of which 94% have the right sign. The three thresholds meet the marks that were set beforehand, and those differences miss theirs, of 20%. Neither check has a surface of this sort, so it's unchecked."], "members": [{"member": "3 in the cell, or 2.8 per nm²: HfF₃ from atom 82, with 7 bonds to Hf and O", "note": "Its own record lists doubts.", "r²SCAN": 29.4}, {"member": "6 in the cell, or 5.7 per nm²: HfF₄ from atom 86, with 6 bonds to Hf and O", "note": "Its own record lists doubts.", "r²SCAN": 11.4}, {"member": "9 in the cell, or 8.5 per nm²: HfF₅ from atom 83, with 7 bonds to F, Hf and O", "note": "HfF₄ leaves. After a weaker kick it comes back while moving fast sideways, and might then bounce off. Its own record lists doubts.", "r²SCAN": 9.29}, {"member": "12 in the cell, or 11.4 per nm²: HfF₄ from atom 37, with 7 bonds to F, Hf and O", "note": "Its own record lists doubts.", "r²SCAN": 18.6}]}, {"quantity": "the frozen removal energy, in eV", "methods_and_checks": ["In VASP, on few k-points. The energy to take the kicked atoms far away with every atom frozen, theirs and the slab's, as single points on the r²SCAN structure. The slab and the free atoms are each neutral, and each the lowest that a few starting spins led to. The other methods start from r²SCAN's electronic states, and only rVV10 has long-range dispersion. Nothing relaxes, so it's more than a desorption energy. It can't be measured."], "members": [{"member": "3 in the cell, or 2.8 per nm²: HfF₃ from atom 82, with 7 bonds to Hf and O", "note": "Its own record lists doubts.", "r²SCAN": 16.31, "r²SCAN+rVV10": 16.86, "PBEsol": 15.55, "RPBE": 13.06, "HSE06": 16.13}, {"member": "6 in the cell, or 5.7 per nm²: HfF₄ from atom 86, with 6 bonds to Hf and O", "note": "Its own record lists doubts.", "r²SCAN": 10.67, "r²SCAN+rVV10": 11.26, "PBEsol": 9.97, "RPBE": 7.81, "HSE06": 10.28}, {"member": "9 in the cell, or 8.5 per nm²: HfF₅ from atom 83, with 7 bonds to F, Hf and O", "note": "Its own record lists doubts.", "r²SCAN": 14.07, "r²SCAN+rVV10": 14.75, "PBEsol": 13.06, "RPBE": 10.53, "HSE06": 13.92}, {"member": "12 in the cell, or 11.4 per nm²: HfF₄ from atom 37, with 7 bonds to F, Hf and O", "note": "Its own record lists doubts.", "r²SCAN": 13.43, "r²SCAN+rVV10": 14.06, "PBEsol": 12.5, "RPBE": 9.93, "HSE06": 13.02}], "agreement": {"margin": 0.1, "all methods": {"on_each_member's_sign": {"agree": 4, "disagree": 0}, "on_each_pair's_order": {"agree": 6, "disagree": 0}}, "r²SCAN+rVV10 against r²SCAN": {"on_each_member's_sign": {"agree": 4, "disagree": 0}, "on_each_pair's_order": {"agree": 6, "disagree": 0}, "mean_difference": 0.613, "mean_absolute_difference_as_percent_of_the_mean_size": 4.5, "mean_absolute_difference_in_changes_between_members_as_percent_of_their_mean_size": 2.4}, "PBEsol against r²SCAN": {"on_each_member's_sign": {"agree": 4, "disagree": 0}, "on_each_pair's_order": {"agree": 6, "disagree": 0}, "mean_difference": -0.85, "mean_absolute_difference_as_percent_of_the_mean_size": 6.2, "mean_absolute_difference_in_changes_between_members_as_percent_of_their_mean_size": 6.3}, "RPBE against r²SCAN": {"on_each_member's_sign": {"agree": 4, "disagree": 0}, "on_each_pair's_order": {"agree": 6, "disagree": 0}, "mean_difference": -3.29, "mean_absolute_difference_as_percent_of_the_mean_size": 24.1, "mean_absolute_difference_in_changes_between_members_as_percent_of_their_mean_size": 13.0}, "HSE06 against r²SCAN": {"on_each_member's_sign": {"agree": 4, "disagree": 0}, "on_each_pair's_order": {"agree": 6, "disagree": 0}, "mean_difference": -0.283, "mean_absolute_difference_as_percent_of_the_mean_size": 2.1, "mean_absolute_difference_in_changes_between_members_as_percent_of_their_mean_size": 5.6}}}]}